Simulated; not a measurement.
{"formula": "C4H6CuO6", "space_group": "P2_1/c", "property": "band gap", "method": {"name": "HSE06, without phonons or spin–orbit coupling", "program": "dft", "known_error": "In our tests on nine magnetic oxides of copper, HSE06's gap was always wider than the measured one, by 1.4 eV on average."}, "notes": ["The least direct gap is taken within one spin.", "HSE06's band edges were sought on its k-mesh, at points where the ground state's bands lie at or near their edges, and where its own levels pointed to a narrower gap. So a place that symmetry doesn't fix is usually taken from those bands, and is only rough.", "Excitations within a partly filled d shell can absorb light far below this gap.", "Coordinates of k are in the reciprocal axes of the conventional cell.", "The remaining notes are on the crystal's structure and ground state.", "r²SCAN binds monovalent Cu in oxides too weakly against divalent Cu and the metal, by about 0.1 eV for each Cu atom in our test against measurement. So it makes Cu₂O unstable against CuO and Cu, though the real one is stable.", "r²SCAN+rVV10 can choose the wrong magnetic order, or give one to a crystal that really has none."], "caution": "The crystal's structure or ground state is in some doubt; see the notes after the results.", "values": {"band_gap_eV": 4.25, "gap_type": "between opposite spins", "valence_top_at": "zone-boundary point k = (0.5, 0, 0)", "conduction_bottom_at": "Γ", "least_direct_gap_eV": 4.46, "least_direct_gap_at": "near k = (0, 0.4, 0)", "sizes_of_the_largest_moments_within_atomic_spheres_μB": {"Cu": 0.77}}, "structure": {"cell": {"a": 5.1, "b": 6.603, "c": 9.568, "beta": 112.81}, "sites": [["Cu", "2a", 0, 0, 0], ["H", "4e", 0.199, -0.0087, 0.4196], ["H", "4e", 0.3284, 0.195, 0.3418], ["H", "4e", 0.459, 0.1964, 0.0821], ["C", "4e", 0.1172, 0.7059, 0.2085], ["C", "4e", 0.184, 0.1543, 0.3971], ["O", "4e", 0.2265, 0.6181, 0.3338], ["O", "4e", 0.2483, 0.66, 0.6651], ["O", "4e", 0.2512, 0.2366, 0.0357]], "relaxed_in": "r²SCAN+rVV10", "starting_structure": "a measured one from the Crystallography Open Database"}, "ground_state": {"method": "r²SCAN+rVV10", "program": "dft", "energy_above_hull_meV_per_atom": 152, "band_gap_eV": 1.72, "magnetic_order": "ferromagnetic", "kind_of_order_is_decided_in_this_method": false}, "notes_on_the_results": {"notes": ["The valence top is in the majority spin, and the conduction bottom in the other.", "The remaining notes are on the crystal's structure and ground state.", "Its volume ends 10% smaller and its cell's b ends 10% shorter than in the measured structure from which it began. The calculation leaves out thermal and zero-point expansion.", "The magnetic order is undecided, since the lowest states are too close to rank with confidence.", "The gap depends on the order: in r²SCAN+rVV10 and on the same k-points, another state, with opposed spins and no net moment, has a gap that is 0.06 eV wider."]}, "run_times": {"this_property": ["HSE06 single point with band energies (34 atoms, 30 k-points, bands at 7 k-points, spin-polarised): 78 s on 16 vCPUs (AMD EPYC)."]}}